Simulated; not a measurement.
{"formula": "CsLi2I3", "space_group": "P-4m2", "property": "orbital make-up of the electronic states", "method": {"name": "r²SCAN+rVV10, with Löwdin's projections of the states", "program": "our DFT code", "known_error": "In our tests on 61 crystals, our DFT code and VASP agreed within 0.05 eV on a centre and 1 point on a share nine times in ten, but another choice of orbitals often changes a share by 10 to 60% of itself, and typically moves a centre by 0.1 eV, or by 0.3 for an early metal's d and 0.7 for a metal's p."}, "notes": ["Our DFT code projects the states on free atoms' orbitals, made orthogonal by Löwdin's method, and our own script averages over energy, so counts and shares are approximate.", "A shell's centre is the mean energy of the middle 80% of its filled states, over all its element's atoms, and its marks are the means around their 10% and 90% points. Its count includes its share of the bonds, so a formally empty shell has one too.", "Energies are from the valence-band top, and states are counted down to −17 eV. A shell may have gaps between its marks, so its centre is a mean and needn't be a level. Weight in a distant band can pull a mark far out, and the centre too.", "The shares of the highest filled and the lowest empty state are means over any states that are degenerate with them. Those within 0.3 eV can differ, since a flatter band nearby can outweigh that state.", "The empty d shell of Cs isn't projected on, so the other atoms' shares take in part of that weight.", "These states are calculated without spin–orbit coupling, which would split Cs 5p and I 5p.", "The remaining notes are on the crystal's structure and ground state.", "The gap of a halide in r²SCAN+rVV10 is typically 25 to 35% too narrow, by our tests.", "With spin–orbit coupling a gap in r²SCAN+rVV10 is usually too narrow, so it needn't be nearer the real one than the gap without."], "caution": "Some of these results are doubtful; see the notes after them.", "values": {"filled_shells": {"Cs 5p": {"electrons_per_atom": 6.0, "centre_eV": -7.29, "lower_mark_eV": -7.5, "upper_mark_eV": -7.1}, "I 5p": {"electrons_per_atom": 5.7, "centre_eV": -0.97, "lower_mark_eV": -1.8, "upper_mark_eV": -0.3}}, "shares_within_0.3_eV_of_the_valence_band_top_percent": {"I 5p": 99, "the rest": 1}, "shares_within_0.3_eV_of_the_conduction_band_bottom_percent": {"I 5p": 1, "the rest": 99}, "shares_of_the_highest_filled_state_percent": {"I 5p": 99, "the rest": 1}, "shares_of_the_lowest_empty_state_percent": {"the rest": 100}}, "structure": {"cell": {"a": 4.529, "c": 10.781}, "sites": [["Cs", "1a", 0, 0, 0], ["Li", "2g", 0, 0.5, 0.356], ["I", "1d", 0, 0, 0.5], ["I", "2f", 0.5, 0.5, 0.2058]], "relaxed_in": "r²SCAN+rVV10", "starting_structure": "a calculated one from the Materials Project"}, "ground_state": {"method": "r²SCAN+rVV10", "program": "our DFT code", "energy_above_hull_meV_per_atom": 5, "magnetic_order": "none"}, "notes_on_the_results": {"notes": ["The highest energy at which Cs 5p holds most of the states is −7.09 eV, and the next band begins 4.95 eV above that.", "The rest of the states lies in shells that aren't named, such as most elements' outer s, or in no orbital, as between the atoms. At the conduction-band bottom it is so large that the named shells are a poor description. Most metals' empty p shells aren't projected on, so their neighbours' counts and shares take in part of that weight."]}, "run_times": {"this_property": ["Our DFT code, r²SCAN+rVV10 single point with density of states (6 atoms, 108 k-points, 864-point k-mesh for the density of states): 18 s on 16 vCPUs (Intel Xeon)."]}}